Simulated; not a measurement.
{"formula": "ScAg5Zn6", "space_group": "Immm", "property": "plasma frequency and Fermi velocity", "method": {"name": "r²SCAN", "program": "The DFT code and BoltzTraP2 26.3.1", "known_error": "In our tests on 28 metals, its plasma frequencies missed the measured ones by 13% in the median and were mostly too high, most of all in the magnets Fe and FeSn, at 1.7 and 2.6 times the measured."}, "notes": ["BoltzTraP2 interpolated the bands from 1272 irreducible k-points. The sums over the Fermi surface are at 300 K, without spin–orbit coupling. The plasma frequency is Drude's, unscreened. All electrons are taken to have one mean free path λ, which isn't calculated. Correlations that make electrons heavier are left out."], "structure": {"cell": {"a": 4.238, "b": 7.571, "c": 11.982}, "sites": [["Sc", "2a", 0, 0, 0], ["Ag", "2d", 0.5, 0, 0.5], ["Ag", "4i", 0, 0, 0.3224], ["Ag", "4j", 0.5, 0, 0.1606], ["Zn", "4h", 0, 0.2337, 0.5], ["Zn", "8l", 0, 0.2641, 0.1682]], "relaxed_in": "r²SCAN", "starting_structure": "a calculated one from the Alexandria database"}, "values": {"plasma_frequency_eV": 4.97, "rms_fermi_velocity_1e5_m_per_s": 6.78, "resistivity_times_mean_free_path_1e-16_ohm_m2": 14.3, "lowest_plasma_frequency_eV": 4.57, "highest_plasma_frequency_eV": 5.6, "resistivity_times_mean_free_path_along_best_axis_1e-16_ohm_m2": 12.1, "resistivity_times_mean_free_path_along_worst_axis_1e-16_ohm_m2": 16.1}, "ground_state": {"method": "r²SCAN", "program": "dft", "energy_above_hull_meV_per_atom": 68, "magnetic_order": "none"}, "notes_on_the_results": {"notes": ["The plasma frequency is 5.60 eV along a, 4.68 along c and 4.57 along b, with a root mean square of 4.97. On their own k-mesh, these sums have 0.33 states per eV and atom at the Fermi level.", "The resistivity times λ is 12.1 × 10⁻¹⁶ Ω m² along a, 15.3 along c and 16.1 along b, with a harmonic mean of 14.3."]}, "run_times": {"this_property": ["r²SCAN single point with band energies, 8 runs (12 atoms, 288 k-points): from 11 s (bands at 77 k-points) to 34 s (bands at 636 k-points) on 16 vCPUs (AMD EPYC), summing to 3.1 min.", "BoltzTraP2, band interpolation and Boltzmann transport, 4 runs (12 atoms): from 6 s (6 bands, 77 irreducible k-points) to 13 s (7 bands, 1,272 irreducible k-points) on 4 vCPUs (AMD EPYC), summing to 32 s.", "Together these used 53 vCPU-minutes."]}}